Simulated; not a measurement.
{"formula": "KAg2HfF8", "space_group": "P-1", "property": "altermagnetism and spin splitting", "method": {"name": "r²SCAN", "program": "dft", "known_error": "Its classing of a given order agreed with a second analysis for all 137 antiferromagnets in our tests, so it is as sure as the calculated order and structure."}, "notes": ["These values belong to the calculated collinear order, which may well not be the real one, and another order would have others.", "The values leave out spin–orbit coupling.", "The remaining notes are on the crystal's structure and ground state.", "r²SCAN can choose the wrong magnetic order, or give one to a crystal that really has none."], "caution": "The crystal's structure or ground state is in some doubt; see the notes after the results.", "values": {"is_altermagnet": false, "largest_spin_moment_within_a_sphere_μB": 0.3}, "structure": {"cell": {"a": 4.739, "b": 5.372, "c": 7.545, "alpha": 94.5, "beta": 91.74, "gamma": 93.69}, "sites": [["K", "1a", 0, 0, 0], ["Ag", "2i", 0.4637, 0.4926, 0.763], ["Hf", "1b", 0, 0, 0.5], ["F", "2i", 0.1242, 0.7737, 0.2988], ["F", "2i", 0.1545, 0.7951, 0.6856], ["F", "2i", 0.3519, 0.2365, 0.5069], ["F", "2i", 0.4821, 0.2644, -0.0047]], "relaxed_in": "r²SCAN", "starting_structure": "a calculated one from the Alexandria database"}, "ground_state": {"method": "r²SCAN", "program": "dft", "energy_above_hull_meV_per_atom": 77, "magnetic_order": "antiferromagnetic", "kind_of_order_is_decided_in_this_method": false}, "notes_on_the_results": {"notes": ["In the calculated order, spins are parallel out to 3.58 Å, and opposed in all of the Ag–Ag pairs at 4.00 Å and in none at 4.74 Å. The real crystal's pattern can be another.", "It isn't an altermagnet, since a translation takes one spin's atoms to the other's, which makes the two spins' bands the same at every k-point. None of the orders that were searched is one.", "The remaining notes are on the crystal's structure and ground state.", "The magnetic order is undecided, since the lowest states are too close to rank with confidence.", "The gap depends on the order: in r²SCAN and on the same k-points, another state, with a net moment of 1.0 μB per formula unit, has a gap that is 0.22 eV narrower.", "Where a spin is spread over several atoms, as here, the gap in r²SCAN was typically about half of HSE06's in our tests."]}}